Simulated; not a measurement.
{"formula": "C4H8CuN2O6", "space_group": "P2_1/c", "property": "Bader charges", "method": {"name": "r²SCAN+U+rVV10 (U = 3 eV on Cu), with Bader's analysis of the density", "program": "our DFT code", "known_error": "In our tests on over 100 crystals, our DFT code's and VASP's mean charges of an element differed by 0.01 e in the median, and by about 0.3 e at most, in perchlorates, where our DFT code's match a calculation with all the electrons."}, "notes": ["Sites are numbered by element in the order of the structure's list, and are given only where an element's atoms differ by 0.05 e or more.", "A Bader charge is not an oxidation state: in a salt it's usually smaller, and in an alloy it also counts how the atoms share the space.", "Our own script averages the atoms' charges, and gives any maximum of the density on a bond between two like atoms of a non-metal or metalloid to those atoms.", "The remaining notes are on the crystal's structure and ground state.", "In our tests on ten oxides and oxychlorides of divalent Cu, the gap in r²SCAN with a U missed measured ones by 0.4 eV on average, and was from 1.0 too narrow to 0.4 too wide.", "r²SCAN+U+rVV10 can choose the wrong magnetic order, or give one to a crystal that really has none."], "caution": "The crystal's structure or ground state is in some doubt; see the notes after the results.", "values": {"mean_charges_e": {"N": -1.36, "H": 0.3, "Cu": 1.32, "C": 1.62, "O": -1.25}, "charges_of_unlike_sites_e": {"H1": 0.12, "H2": 0.51, "H3": 0.5, "H4": 0.07, "C1": 1.69, "C2": 1.56}, "mean_basin_volumes_Å3": {"N": 18.7, "H": 4.6, "Cu": 9.1, "C": 6.6, "O": 16.0}}, "structure": {"cell": {"a": 7.597, "b": 7.835, "c": 7.905, "beta": 113.49}, "sites": [["N", "4e", 0.3689, 0.0916, 0.758], ["H", "4e", 0.0933, 0.7242, 0.8212], ["H", "4e", 0.2635, 0.1362, 0.6397], ["H", "4e", 0.336, 0.0389, 0.8601], ["H", "4e", 0.4226, 0.6766, 0.8241], ["Cu", "2a", 0, 0, 0], ["C", "4e", 0.0135, 0.204, 0.2927], ["C", "4e", 0.4486, 0.6181, 0.7094], ["O", "4e", 0.0739, 0.2334, 0.9528], ["O", "4e", 0.0726, 0.0637, 0.2588], ["O", "4e", 0.313, 0.5812, 0.5621]], "relaxed_in": "r²SCAN+U+rVV10 (U = 3 eV on Cu)", "starting_structure": "a measured one from the Crystallography Open Database"}, "ground_state": {"method": "r²SCAN+U+rVV10", "program": "our DFT code", "energy_above_hull_meV_per_atom": 151, "magnetic_order": "antiferromagnetic"}, "notes_on_the_results": {"notes": ["The basins leave out 5% of the cell, where the density is under 0.001 electrons per bohr³.", "The remaining notes are on the crystal's structure and ground state.", "The lowest calculated mixture of competing phases rests on the fitted energy of Cu, with which that metal's compounds are usually off by 0.1 eV for each of its atoms, and seldom by over 0.3. Alloys and other metal-rich compounds of Cu are left out in r²SCAN+U+rVV10, and one of them might lower the mixture."]}, "run_times": {"this_property": ["Our DFT code, r²SCAN+U+rVV10 single point with Bader charges (42 atoms, 90 k-points, spin-polarised): 1.7 min on 16 vCPUs (AMD EPYC)."]}}